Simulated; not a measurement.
{"formula": "ZnNi4O8", "space_group": "R-3m", "property": "phonon spectrum", "method": {"name": "harmonic phonons by finite displacements in r²SCAN+U", "program": "The DFT code for the forces and phonopy 4.13 for the interpolation, with our own scripts for the force constants and sums", "known_error": "In our tests of r²SCAN on magnetic insulators, mostly with a U, the highest optical frequency at Γ, without any longitudinal shift, was typically 1% from the measured one and at worst 35% (17 crystals), and the entropy, which lacks the spins' part, up to 22% too low (4)."}, "notes": ["The force constants are from frozen waves at 6 distinct wavevectors, on a superlattice that is at least 11 Å across.", "Its magnetic state has less symmetry than its space group, as has any distortion that comes with it, which can split modes, and where it makes two kinds of one named point, the softer is listed.", "The sums over the modes are given whether or not the crystal survives to each temperature, and leave out anharmonicity, thermal expansion and the spins' part.", "An instability between the calculated wavevectors could be missed, as could a weak one to a uniform strain.", "The Debye temperature is that of a Debye spectrum with the same mean frequency, and can lie far from the usual one, which rests on the sound waves.", "The dispersion's lines are in the reciprocal axes of the conventional cell, and run from Γ up to the wave that doubles the primitive cell. A point with * is interpolated, which is least sure for the lowest branches, and can make a real mode imaginary. The moments make some equivalent directions unlike. Each line is only one of those, and its indices don't say which. Without the LO–TO splitting, its longitudinal modes may be too low at ζ = 0, and any interpolated point is less sure.", "Wavevectors q are in the reciprocal axes of the conventional cell.", "The remaining notes are on the crystal's structure and ground state.", "In our tests on oxides of divalent Mn or Ni, the gap in r²SCAN with a U was mostly too narrow, by up to 1.8 eV.", "r²SCAN+U can choose the wrong magnetic order, or give one to a crystal that really has none."], "caution": "Some of these results are doubtful; see the notes after them.", "values": {"has_imaginary_modes": false, "highest_frequency_cm-1": 678, "optical_frequencies_at_gamma_cm-1": [116, 117, 177, 244, 252, 253, 259, 279, 279, 370, 371, 393, 394, 446, 453, 467, 467, 500, 513, 513, 532, 532, 541, 541, 551, 551, 553, 579, 579, 583, 594, 610, 623, 635, 635, 659], "frequencies_at_zone_boundary_cm-1": {"q = (0, 0, 3/2)": [52, 52, 128, 129, 129, 181, 248, 249, 257, 259, 286, 286, 392, 393, 404, 404, 445, 454, 469, 469, 503, 517, 517, 521, 521, 531, 531, 549, 553, 553, 575, 575, 587, 595, 611, 621, 629, 629, 678], "q = (0, 1/2, 1)": [74, 114, 161, 162, 162, 184, 187, 227, 251, 252, 279, 308, 314, 318, 407, 423, 437, 481, 500, 507, 516, 524, 531, 533, 537, 538, 545, 569, 573, 574, 578, 581, 592, 597, 600, 603, 618, 625, 652], "q = (1/2, 0, 1/2)": [94, 106, 130, 139, 162, 179, 200, 231, 249, 261, 264, 304, 314, 320, 409, 409, 450, 482, 484, 516, 518, 524, 527, 536, 539, 541, 544, 560, 567, 575, 587, 589, 593, 595, 598, 602, 610, 640, 665]}, "dispersion_cm-1": {"(ζ, 0, 0)": {"ζ = 0": [0, 0, 0, 116, 117, 177, 244, 252, 253, 259, 279, 279, 370, 371, 393, 394, 446, 453, 467, 467, 500, 513, 513, 532, 533, 541, 541, 551, 551, 553, 579, 579, 583, 594, 610, 623, 635, 635, 659], "ζ = 3/4*": [90, 94, 121, 135, 150, 173, 221, 229, 263, 264, 274, 279, 358, 362, 402, 419, 424, 473, 487, 494, 505, 517, 527, 530, 531, 535, 544, 549, 562, 571, 576, 579, 585, 600, 610, 612, 613, 645, 658], "ζ = 3/2": [74, 114, 161, 162, 162, 184, 187, 227, 251, 252, 279, 308, 314, 318, 407, 423, 437, 481, 500, 507, 516, 524, 531, 533, 537, 538, 545, 569, 573, 574, 578, 581, 592, 597, 600, 603, 618, 625, 652]}, "(ζ, ζ, 0)": {"ζ = 0": [0, 0, 0, 116, 117, 177, 244, 252, 253, 259, 279, 279, 370, 371, 393, 394, 446, 453, 467, 467, 500, 513, 513, 532, 533, 541, 541, 551, 551, 553, 579, 579, 583, 594, 610, 623, 635, 635, 659], "ζ = 1/3*": [87, 116, 137, 156, 166, 203, 209, 229, 231, 254, 275, 283, 295, 368, 369, 421, 458, 466, 511, 511, 514, 526, 530, 532, 538, 544, 562, 565, 567, 572, 579, 588, 593, 596, 605, 613, 618, 625, 644], "ζ = 1/2": [74, 114, 161, 162, 162, 184, 187, 227, 251, 252, 279, 308, 314, 318, 407, 423, 437, 481, 500, 507, 516, 524, 531, 533, 537, 538, 545, 569, 573, 574, 578, 581, 592, 597, 600, 603, 618, 625, 652]}, "(0, 0, ζ)": {"ζ = 0": [0, 0, 0, 116, 117, 177, 244, 252, 253, 259, 279, 279, 370, 371, 393, 394, 446, 453, 467, 467, 500, 513, 513, 532, 533, 541, 541, 551, 551, 553, 579, 579, 583, 594, 610, 623, 635, 635, 659], "ζ = 3/4*": [38, 38, 91, 122, 122, 179, 250, 251, 252, 258, 283, 283, 387, 387, 393, 393, 446, 453, 468, 468, 502, 513, 513, 531, 531, 534, 534, 551, 551, 551, 577, 577, 582, 595, 611, 623, 632, 632, 669], "ζ = 3/2": [52, 52, 128, 129, 129, 181, 248, 249, 257, 259, 286, 286, 392, 393, 404, 404, 445, 454, 469, 469, 503, 517, 517, 521, 521, 531, 531, 549, 553, 553, 575, 575, 587, 595, 611, 621, 629, 629, 678]}}, "density_of_states": {"bin_width_cm-1": 40, "percent_of_modes": [0, 1, 5, 5, 5, 4, 8, 3, 3, 3, 5, 3, 9, 17, 16, 9, 3]}, "mean_frequency_cm-1": 425, "mean_frequency_by_element_cm-1": {"Zn": 162, "Ni": 340, "O": 500}, "debye_temperature_of_the_mean_frequency_K": 815, "widest_gap_cm-1": 0, "zero_point_energy_meV_per_atom": 79.0, "vibrational_free_energy_meV_per_atom": {"50 K": 79, "100 K": 78, "200 K": 72, "298 K": 60, "600 K": -9, "1000 K": -156}, "vibrational_entropy_J_per_K_mol_atoms": {"50 K": 0.7, "100 K": 2.8, "200 K": 8.6, "298 K": 14.6, "600 K": 28.9, "1000 K": 40.9}, "isochoric_heat_capacity_J_per_K_mol_atoms": {"50 K": 1.6, "100 K": 5.0, "200 K": 12.5, "298 K": 17.4, "600 K": 22.6, "1000 K": 24.1}, "isochoric_specific_heat_at_298_K_J_per_g_K": 0.529, "mean_on_site_force_constant_N_per_m": {"Zn": 126, "Ni": 502, "O": 251}, "rms_displacement_along_one_axis_at_298_K_Å": {"Zn": 0.086, "Ni": 0.06, "O": 0.07}, "rms_displacement_along_one_axis_at_0_K_Å": {"Zn": 0.044, "Ni": 0.034, "O": 0.05}, "rms_displacement_by_axis_at_298_K_Å": {"Zn": {"c": 0.063, "perpendicular to c": 0.096}, "Ni": {"c": 0.072, "perpendicular to c": 0.053}, "O": {"c": 0.076, "perpendicular to c": 0.067}}}, "structure": {"cell": {"a": 5.654, "c": 14.815}, "sites": [["Zn", "3a", 0, 0, 0], ["Ni", "3b", 0, 0, 0.5], ["Ni", "9d", 0.5, 0, 0.5], ["O", "6c", 0, 0, 0.2305], ["O", "18h", 0.1539, 0.8461, 0.099]], "relaxed_in": "r²SCAN+U (U = 2.4 eV on Ni)", "starting_structure": "a calculated one from the Alexandria database"}, "ground_state": {"method": "r²SCAN+U", "program": "dft", "energy_above_hull_meV_per_atom": 89, "magnetic_order": "antiferromagnetic"}, "notes_on_the_results": {"notes": ["With so small a gap the electrons are smeared by 0.15 eV, as a metal's are, which can put some of them across it.", "The band gap in r²SCAN+U is too small for Born charges, so the LO–TO splitting is left out near Γ, and the top of each band of modes may be too low. So may the highest frequency, and any gap between the bands may be too wide or not be real.", "The zone's boundary is listed only where a wave doubles the cell. The softest mode there has 66% of its kinetic energy on Ni and 34% on O, and moves the atoms mostly perpendicular to c.", "The spectrum has no gap wider than 6 cm⁻¹.", "The forces are those of its calculated antiferromagnetic order at 0 K."]}, "run_times": {"this_property": ["r²SCAN+U single point, 114 runs (spin-polarised): from 45 s (26 atoms, 192 k-points) to 5.9 min (52 atoms, 96 k-points) on 16 vCPUs, summing to 6.3 h.", "phonopy, phonon spectrum and thermal properties from given force constants (13 atoms): 2 s on 4 vCPUs (AMD EPYC).", "phonopy, phonon density of states from given force constants (13 atoms): 2 s on 4 vCPUs (AMD EPYC).", "phonopy, phonon dispersion from given force constants (13 atoms): 1 s on 4 vCPUs (AMD EPYC).", "Together these used 100 vCPU-hours."]}}